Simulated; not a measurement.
{"formula": "NbV5Rh2", "space_group": "P-4m2", "property": "orbital make-up of the electronic states", "method": {"name": "r²SCAN, with Löwdin's projections of the states", "program": "our DFT code", "known_error": "In our tests on 61 crystals, our DFT code and VASP agreed within 0.05 eV on a centre and 1 point on a share nine times in ten, but another choice of orbitals often changes a share by 10 to 60% of itself, and typically moves a centre by 0.1 eV, or by 0.3 for an early metal's d and 0.7 for a metal's p."}, "notes": ["Our DFT code projects the states on free atoms' orbitals, made orthogonal by Löwdin's method, and our own script averages over energy, so counts and shares are approximate.", "A shell's centre is the mean energy of the middle 80% of its filled states, over all its element's atoms, and its marks are the means around their 10% and 90% points. Its count includes its share of the bonds, so a formally empty shell has one too.", "Energies are from the Fermi level, and states are counted down to −12 eV, or −17 for Nb 4d and V 3d. A shell may have gaps between its marks, so its centre is a mean and needn't be a level. Weight in a distant band can pull a mark far out, and the centre too.", "Densities of states are of both spins, and are converged to about 5%, except beside narrow peaks and in dips. Those at the Fermi level are averaged over about 0.1 eV, so beside a steep edge they take in its tail.", "The rest of the states lies in shells that aren't named, such as most elements' outer s, or in no orbital, as between the atoms. Most metals' empty p shells aren't projected on, so their neighbours' counts and shares take in part of that weight."], "values": {"filled_shells": {"Nb 4d": {"electrons_per_atom": 4.4, "centre_eV": -2.56, "lower_mark_eV": -4.7, "upper_mark_eV": -0.8}, "V 3d": {"electrons_per_atom": 3.9, "centre_eV": -1.8, "lower_mark_eV": -4.1, "upper_mark_eV": -0.5}, "Rh 4d": {"electrons_per_atom": 8.2, "centre_eV": -3.69, "lower_mark_eV": -4.7, "upper_mark_eV": -1.8}}, "states_at_the_fermi_level_per_eV_per_atom": 0.55, "mean_states_per_eV_per_atom_in_ranges_from_the_fermi_level": {"−1.5 to 0 eV": 1.16, "−0.3 to 0 eV": 0.56, "0 to 0.3 eV": 1.12, "0 to 1.5 eV": 1.13}, "shares_at_the_fermi_level_percent": {"V 3d": 70, "Rh 4d": 12, "Nb 4d": 8, "the rest": 9}, "states_at_the_fermi_level_per_eV_per_atom_of_its_element": {"Nb 4d": 0.36, "V 3d": 0.62, "Rh 4d": 0.27}}, "structure": {"cell": {"a": 4.812, "c": 4.844}, "sites": [["Nb", "1a", 0, 0, 0], ["V", "1d", 0, 0, 0.5], ["V", "4k", 0.2522, 0.5, 0.2541], ["Rh", "2g", 0, 0.5, 0.7445]], "relaxed_in": "r²SCAN", "starting_structure": "a calculated one from the Open Quantum Materials Database"}, "ground_state": {"method": "r²SCAN", "program": "our DFT code", "energy_above_hull_meV_per_atom": 35, "magnetic_order": "none"}, "notes_on_the_results": {"notes": ["Within 1.5 eV of the Fermi level the density of states, per eV and atom and averaged over about 0.1 eV, is highest (1.91) at the lower end of that range. Within 1.5 eV of the Fermi level it is lowest (0.50) at −0.10 eV."]}, "run_times": {"this_property": ["Our DFT code, r²SCAN single point with density of states (8 atoms, 8×8×8 k-mesh, 14×14×14 k-mesh for the density of states): 36 s on 16 vCPUs (AMD EPYC)."]}}